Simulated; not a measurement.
{"material": "amorphous Si₀.₆Nb₀.₄O₁.₆N₀.₄ on GaN", "family": "amorphous insulators on GaN and silicon carbide", "design": {"channel": "GaN", "host": "Si", "guest": "Nb", "share": 0.4, "nitrogen": 0.2}, "what": "band alignment of amorphous Si₀.₆Nb₀.₄O₁.₆N₀.₄ on GaN(0001)", "method": "The line-up is the mean of 10 stacks in r²SCAN, and the insulator's edges are the median of 6 vibrating cells in dielectric-dependent PBE0. All were quenched with the learned potential PET-MAD. The channel's edges are HSE06's, with spin–orbit coupling. The code is our DFT code, but for the channel's lattice and spin–orbit shift and the permittivity, which are VASP's. The interfaces are abrupt, with no interlayer. A stack has a gap if r²SCAN gives it over 0.3 eV at its one k-point. The others are averaged in, and the barriers are unsound if they are the majority. The optical permittivity is from r²SCAN in VASP.", "check_against_measurements": {"summary": "Barriers for holes were compared with 18 photoemission values from three groups, mostly of simple oxides on GaN. A change of insulator within one group's values was 0.63 eV off, against 1.03 eV for predicting no change, but among the metal oxides alone it was hardly better than predicting no change. Barriers for electrons failed the same check (1.6 eV off, no better than no change), and oxynitrides, the interface's own dipole and the other properties are unchecked.", "properties": {"barrier for holes": {"bar": "missed, with an error in a change of 0.63 eV, where 0.5 was allowed and predicting no change gives 1.03", "least_change_taken_as_resolved": "0.65 eV"}}, "failed": {"barrier for electrons": "an error in a change of 1.63 eV, against a bar of 0.50 and 1.60 for predicting no change"}}, "known_limit": "Against 12 measured cases on GaN and SiC, ten of this method's conduction edges were within about 0.8 eV, as often high as low. MgO's was about 3 eV too low, and that of an oxide of Al and Ti 1.5 eV too high. So a change in the barrier for electrons between insulators was no better than predicting none.", "caveats": ["By our own rule, a cell is partly crystallised if its cations' strongest Bragg peak is over half a perfect crystal's. Glassy ones have 0.15 to 0.4 of it, and some lie between.", "The hybrid's gaps of these glasses can miss those of real films by about 2 eV either way. Silica's is 9.9 eV against a measured 8.9 (Afanas'ev and Stesmans, 2000), and MgO's barriers on GaN are 2.3 eV for holes and 0.1 for electrons, against a measured 1.2 and 2.8 (Supardan and colleagues, 2019)."], "against_photoemission": "This very pair wasn't compared. In the check's SiO₂ on GaN, the barrier for holes is within 0.1 eV of the median of 2 series of measurements (whose values span 1.2 eV). Nitrogen moves the valence edge, and this design may miss by another amount.", "percent_of_stacks_with_a_gap": 90.0, "channel_gap_ev": 3.154, "values": {"electron_barrier_ev": 1.511, "hole_barrier_ev": 0.53, "insulator_gap_ev": 5.195, "density_g_cm3": 3.059, "optical_permittivity": 3.266}, "standard_errors_of_sampling": {"electron_barrier_ev": 0.178, "hole_barrier_ev": 0.182, "insulator_gap_ev": 0.201, "density_g_cm3": 0.096, "optical_permittivity": 0.133}, "partly_crystallised_but_counted_with_the_rest": {"stacks": "0 of 10", "cells_of_the_glass": "0 of 6"}, "definitions": "The barrier for holes is the channel's valence edge less the insulator's, and that for electrons is the insulator's conduction edge less the channel's. By our own rule, the glass's valence edge passes over one filled level for every 20 anions, which in oxides usually puts it 0.2 to 0.7 eV under the highest, and with nitrogen can put it further. Its conduction edge passes over up to as many empty levels that are spread over fewer than ten atoms.", "run_times": ["r²SCAN and HSE06 on the channel's crystal in our DFT code (4 atoms): 11 s on 16 vCPUs (Intel Xeon).", "melt, quench and vibrations of the glass with PET-MAD, 6 runs (111 atoms): 1,052 to 2,644 s each on 4 vCPUs (AMD EPYC, Intel Xeon).", "r²SCAN relaxation of the glass in our DFT code, 6 runs (111 atoms): 188 to 698 s each on 16 vCPUs (AMD EPYC).", "levels of the glass in our DFT code, once with HSE06 and twice with dielectric-dependent PBE0, 6 runs (111 atoms): 223 to 380 s each on 16 vCPUs (AMD EPYC).", "melt and quench of the insulator on the channel with PET-MAD, 10 runs (296 atoms): 848 to 4,477 s each on 16 vCPUs (AMD EPYC, Intel Xeon).", "r²SCAN relaxation of the stack in our DFT code, 10 runs (386 atoms): 405 to 995 s each on 16 vCPUs (AMD EPYC, Intel Xeon)."]}